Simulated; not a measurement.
{"formula": "Sr3Fe2O5Cl2", "space_group": "I4/mmm", "property": "orbital make-up of the electronic states", "method": {"name": "r²SCAN+U (U = 2.5 eV on Fe), with Löwdin's projections of the states", "program": "our DFT code", "known_error": "In our tests on eleven compounds of Cr to Ni, VASP's U, which acts on other orbitals than our DFT code's, gave the d states 1 to 9 points more of the valence edge, in one made the lowest empty state another band's, and moved the d states' centre up by up to 0.4 eV and the anion's p down by up to 0.6 in the five where those were compared, while another choice of orbitals often changes a share by 10 to 60% of itself."}, "notes": ["Our DFT code projects the states on free atoms' orbitals, made orthogonal by Löwdin's method, and our own script averages over energy, so counts and shares are approximate.", "A shell's centre is the mean energy of the middle 80% of its filled states, over all its element's atoms, and its marks are the means around their 10% and 90% points. Its count includes its share of the bonds, so a formally empty shell has one too.", "What a shell has below the lowest energy that is counted, as in the 2s bands of N, O and F, is left out, so its count can be short.", "Energies are from the valence-band top, and states are counted down to −12 eV. A shell may have gaps between its marks, so its centre is a mean and needn't be a level. Weight in a distant band can pull a mark far out, and the centre too.", "The U lowers the filled states of the shell that it acts on and raises the empty ones, so these figures depend on its size.", "The shares of the highest filled and the lowest empty state are means over any states that are degenerate with them. Those within 0.3 eV can differ, since a flatter band nearby can outweigh that state.", "The rest of the states lies in shells that aren't named, such as most elements' outer s, or in no orbital, as between the atoms. Most metals' empty p shells aren't projected on, so their neighbours' counts and shares take in part of that weight.", "The empty d shell of Sr is projected on for the shares, and not for the counts.", "The d shell of Sr is wide enough to take in part of the neighbours' states, so its weight in the filled states can be too high.", "The remaining notes are on the crystal's structure and ground state.", "In our tests on oxides, the gap in r²SCAN with a U missed measured ones by 0.5 eV on average, and was about as often too wide as too narrow.", "r²SCAN+U can choose the wrong magnetic order, or give one to a crystal that really has none."], "structure": {"cell": {"a": 3.953, "c": 23.923}, "sites": [["Sr", "2a", 0, 0, 0], ["Sr", "4e", 0, 0, 0.1559], ["Fe", "4e", 0, 0, 0.4215], ["O", "2b", 0, 0, 0.5], ["O", "8g", 0, 0.5, 0.0894], ["Cl", "4e", 0, 0, 0.2959]], "relaxed_in": "r²SCAN+U (U = 2.5 eV on Fe)", "starting_structure": "a measured one from the Crystallography Open Database"}, "values": {"filled_shells": {"Fe 3d": {"electrons_per_atom": 5.7, "centre_eV": -5.45, "lower_mark_eV": -6.6, "upper_mark_eV": -1.6}, "O 2p": {"electrons_per_atom": 5.3, "centre_eV": -2.38, "lower_mark_eV": -5.2, "upper_mark_eV": -0.9}, "Cl 3p": {"electrons_per_atom": 5.7, "centre_eV": -3.13, "lower_mark_eV": -4.1, "upper_mark_eV": -2.1}}, "shares_within_0.3_eV_of_the_valence_band_top_percent": {"O 2p": 74, "Fe 3d": 21, "Cl 3p": 1, "Sr 4d": 1, "the rest": 3}, "shares_within_0.3_eV_of_the_conduction_band_bottom_percent": {"Fe 3d": 86, "O 2p": 10, "Sr 4d": 2, "the rest": 2}, "shares_of_the_highest_filled_state_percent": {"O 2p": 77, "Fe 3d": 20, "Cl 3p": 1, "the rest": 3}, "shares_of_the_lowest_empty_state_percent": {"Fe 3d": 87, "O 2p": 9, "Sr 4d": 2, "the rest": 3}}, "ground_state": {"method": "r²SCAN+U", "program": "our DFT code", "energy_above_hull_meV_per_atom": 0, "magnetic_order": "antiferromagnetic"}, "run_times": {"this_property": ["Our DFT code, r²SCAN+U single point with density of states, 2 runs (24 atoms, 5×5×5 k-mesh, 10×10×10 k-mesh for the density of states, spin-polarised): 2.1 to 3.8 min each on 16 vCPUs.", "Of these, the runs added for the analysis of the shells (methods run: r²SCAN+U) used 61 vCPU-minutes.", "Of these, the runs added for the analysis of the band edges (methods run: r²SCAN+U) used 34 vCPU-minutes.", "A calculation may also rest on runs that weren't added for it."]}}